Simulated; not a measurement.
{"formula": "C20H12FeN8Pt", "space_group": "P-1", "property": "spin–orbit splittings at the band edges", "method": {"name": "r²SCAN with spin–orbit coupling", "program": "dft", "known_error": "In our tests on 11 semiconductors with no atom heavier than tellurium, r²SCAN's split-off energies were typically 5% under the measured ones (in Carrier and Wei, arXiv:cond-mat/0403409), while its gaps are usually too narrow, and its spin splittings have had only one test against measurement (Sakano et al., arXiv:1205.3005)."}, "notes": ["The bands, and so the gap, were made self-consistent with spin–orbit coupling, with no atom moved.", "The crystal has an inversion, which with time reversal keeps every level twofold, so no band's spins are split.", "Coordinates of k are in the reciprocal axes of the conventional cell.", "The remaining notes are on the crystal's structure and ground state.", "The gap in r²SCAN+rVV10 is typically 20 to 30% too narrow, by our tests."], "values": {"r²SCAN_gap_without_the_coupling_eV": 1.65, "r²SCAN_gap_with_the_coupling_eV": 1.6, "valence_top_at": "zone-boundary point k = (0, 0, 0.5)", "conduction_bottom_at": "Γ", "valence_spin_splitting_meV": 0, "valence_spin_splitting_coefficient_α_eV_Å": 0, "conduction_spin_splitting_meV": 0, "conduction_spin_splitting_coefficient_α_eV_Å": 0}, "structure": {"cell": {"a": 7.058, "b": 7.068, "c": 9.916, "alpha": 72.4, "beta": 74.95, "gamma": 89.86}, "sites": [["Fe", "1a", 0, 0, 0], ["Pt", "1e", 0.5, 0.5, 0], ["C", "2i", 0.0571, 0.2393, 0.4907], ["C", "2i", 0.0802, 0.6138, 0.7109], ["C", "2i", 0.0805, 0.3221, 0.3391], ["C", "2i", 0.1308, 0.7806, 0.4091], ["C", "2i", 0.1407, 0.8612, 0.2589], ["C", "2i", 0.213, 0.1738, 0.5536], ["C", "2i", 0.2677, 0.6332, 0.6109], ["C", "2i", 0.295, 0.7168, 0.4618], ["C", "2i", 0.3057, 0.6997, 0.9762], ["C", "2i", 0.3188, 0.3063, 0.9777], ["N", "2i", 0.0161, 0.0916, 0.7896], ["N", "2i", 0.188, 0.8145, 0.9733], ["N", "2i", 0.1968, 0.1073, 0.6946], ["N", "2i", 0.2033, 0.1929, 0.974], ["H", "2i", 0.0635, 0.5477, 0.8275], ["H", "2i", 0.2254, 0.3368, 0.2626], ["H", "2i", 0.2803, 0.8841, 0.176], ["H", "2i", 0.3602, 0.178, 0.4828], ["H", "2i", 0.3908, 0.5798, 0.6544], ["H", "2i", 0.439, 0.7348, 0.3838]], "relaxed_in": "r²SCAN+rVV10", "starting_structure": "a measured one from the Crystallography Open Database"}, "ground_state": {"method": "r²SCAN+rVV10", "program": "dft", "energy_above_hull_meV_per_atom": 250, "magnetic_order": "none"}, "notes_on_the_results": {"notes": ["Without the coupling, the valence edge at Γ has three levels within 199 meV. With it, the second pair of levels there lies 154 meV lower than the first, and the third 250 meV lower. The closest fit to one threefold level has a split-off energy of 142 meV, with the reverse of the coupling's sign in p orbitals. That doesn't count as a value, since unrelated levels can fit an energy so far under their spread by chance.", "Without the coupling, the conduction edge isn't a threefold level that lies clear of the other bands, so it gets no split-off energy."]}, "run_times": {"this_property": ["r²SCAN single point, 2 runs (42 atoms): 8 s (30 k-points) and 21 s (120 k-points) on 16 vCPUs (AMD EPYC).", "r²SCAN single point with band energies, 2 runs (42 atoms, 30 k-points): 15 s (bands at 23 k-points) and 20 s (bands at 106 k-points) on 16 vCPUs (AMD EPYC).", "r²SCAN+SOC single point with band energies (42 atoms, 30 k-points, with a search for the band edges over many further k-points): 28 s on 16 vCPUs (AMD EPYC).", "Together these used 25 vCPU-minutes."]}}